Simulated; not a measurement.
{"material": "amorphous Al₄₀Hf₃₇Si₂₃ oxide", "family": "amorphous high-κ oxides", "design": {"base": "Al", "second": "Hf", "second_percent": 37, "third": "Si", "third_percent": 23, "fourth": null, "fourth_percent": 0, "nitrogen": 0}, "nominal_atomic_percent": {"Al": 14.29, "Hf": 13.21, "O": 64.29, "Si": 8.21}, "method": "One cell of this glass, which learned potentials quenched from the melt and DFT then relaxed. One cell's values scatter about the glass's. Springs kept the hot anions from pairing. So fast a quench leaves more disorder than a real glass has, and the composition may really crystallise or unmix. VASP then calculated the cells in r²SCAN+rVV10 at one k-point, without spin. A cell counts as relaxed if no force is over 0.15 eV/Å. A learned potential proposes how the ions follow a strain or a field, and directions in which it slides are pinned. That can leave one cell's modulus a fifth too high. The moduli are Voigt's averages, an upper bound. Neighbours are counted within 1.32 times the cation's usual distance to its three nearest anions, and their means are over the cations. The mean bond length averages each kind of bond's median. The formation energy is from the elements' crystals and molecules, whose runs had their own cutoff and k-meshes, with no correction. The electrons' responses are plain r²SCAN's. The spectrum is of independent electrons on a finer mesh, with the empty bands raised by HSE06's shift. Tauc's line is fitted where α is 30,000 to 200,000 per cm, and no gap is given where it ends well below the cells' lowest transitions. The index is at 633 nm, from ε∞ in a finite field, with that spectrum's dispersion.", "check_against_measurements": {"summary": "Against measurements on dense films and bulk glasses of oxides and oxynitrides, this method's mean error, and its root-mean-square error in a change, were: density 1% low and 5% (45 cases); Young's modulus 18% low and 21% (29 cases); index 1% high and 3% (34 cases); dielectric constant κ 3% low and 37% (76 cases); Tauc gap 13% low and 23% (31 cases, and 1 with no value). Over amorphous materials of all sorts, they were 1% high and 2% for 50 bond lengths, and 1% high and 13% for 53 coordination numbers. No formation energy or thermal conductivity was compared.", "properties": {"density": {"bar": "met", "least_change_taken_as_resolved": "12%"}, "Young's modulus": {"bar": "missed, with an error in a change of 21% (23% among films), against a bar of 11% and 64% for predicting no change", "least_change_taken_as_resolved": "26%"}, "refractive index": {"bar": "missed, with an error in a change of 4.1% among films, against a bar of 3.5% and 19% for predicting no change", "least_change_taken_as_resolved": "7%"}, "dielectric constant κ": {"bar": "missed, with an error in a change of 37% (45% among films), against a bar of 15% and 90% for predicting no change", "least_change_taken_as_resolved": "57%"}, "Tauc gap": {"bar": "missed, with an error in a change of 23%, against a bar of 9% and 39% for predicting no change", "least_change_taken_as_resolved": "26%"}, "mean bond length": {"bar": "missed, with an error in a change of 2.7% among films, against a bar of 2% and 22% for predicting no change", "least_change_taken_as_resolved": "4%"}, "mean coordination number": {"bar": "missed, with an error in a change of 13% (15% among films), against a bar of 10% and 69% for predicting no change", "least_change_taken_as_resolved": "17%"}}}, "atoms_in_the_cell": {"Al": 14, "Hf": 13, "O": 63, "Si": 8}, "density_g_per_cm3": 5.511, "youngs_modulus_gpa": 108.213, "mean_coordination": 4.971, "mean_bond_length_angstrom": 1.907, "formation_energy_ev_per_atom": -3.334, "bulk_modulus_gpa": 83.327, "shear_modulus_gpa": 42.153, "failures": [], "structure_from_the_learned_potential": {"cubic_cell_side_angstrom": 10.599, "positions_angstrom": {"Al": [[9.261, 9.021, 2.59], [6.288, 6.684, 7.399], [8.609, 2.672, 2.598], [7.74, 6.072, 9.992], [7.398, 0.333, 4.359], [1.288, 1.124, 6.469], [7.533, 0.684, 7.567], [6.943, 7.797, 1.705], [3.225, 8.091, 5.969], [2.202, 6.34, 0.975], [0.052, 5.275, 9.628], [8.149, 4.053, 8.202], [8.741, 5.763, 5.642], [9.967, 2.178, 8.762]], "Hf": [[2.406, 3.35, 10.256], [3.976, 3.507, 4.58], [0.414, 0.728, 0.665], [5.387, 5.131, 2.017], [9.065, 5.455, 2.197], [4.113, 1.652, 1.567], [3.678, 9.123, 0.783], [4.249, 0.833, 8.46], [7.201, 0.588, 1.068], [0.962, 2.9, 3.279], [9.662, 9.043, 5.944], [9.273, 9.246, 9.53], [1.709, 10.356, 3.943]], "O": [[8.168, 2.192, 8.28], [7.571, 4.118, 2.409], [6.118, 8.239, 8.112], [0.743, 10.143, 5.825], [5.239, 3.074, 8.49], [6.884, 6.096, 0.988], [7.339, 1.445, 3.034], [5.868, 10.185, 4.538], [9.601, 2.559, 4.292], [5.188, 5.143, 4.117], [4.549, 1.743, 5.362], [4.542, 9.714, 9.498], [2.201, 2.552, 1.63], [0.544, 0.818, 2.722], [2.372, 7.676, 10.323], [7.21, 4.204, 9.79], [7.778, 5.85, 8.127], [2.86, 4.15, 8.539], [5.111, 5.701, 8.237], [9.884, 0.542, 9.471], [7.547, 9.486, 1.994], [10.371, 2.024, 6.886], [0.817, 2.287, 9.87], [8.975, 1.565, 1.159], [6.994, 6.344, 5.682], [8.634, 9.835, 7.489], [4.789, 7.327, 5.721], [0.391, 8.72, 8.766], [7.779, 7.898, 9.959], [2.571, 8.738, 2.631], [6.026, 7.208, 3.167], [4.676, 4.225, 0.226], [9.375, 5.832, 0.064], [8.649, 7.413, 2.333], [4.777, 3.176, 2.678], [2.517, 1.016, 7.631], [3.539, 0.614, 3.326], [8.573, 3.995, 6.356], [4.151, 4.281, 6.326], [2.287, 10.53, 0.621], [5.094, 10.536, 1.425], [9.564, 7.18, 6.233], [2.695, 8.04, 7.608], [0.245, 8.746, 3.584], [5.604, 8.241, 0.45], [9.981, 9.532, 0.91], [0.908, 6.267, 8.539], [3.775, 6.22, 1.681], [9.405, 5.446, 4.112], [3.378, 9.816, 5.361], [3.709, 1.805, 10.161], [10.146, 3.671, 2.105], [1.4, 5.001, 0.196], [1.034, 6.566, 2.286], [2.074, 7.412, 4.818], [9.836, 3.972, 8.785], [5.85, 0.509, 7.448], [8.67, 9.694, 4.31], [2.234, 4.164, 3.986], [7.98, 1.308, 5.832], [6.06, 2.115, 0.363], [1.705, 1.688, 4.868], [7.17, 10.24, 9.778]], "Si": [[4.458, 0.285, 4.71], [5.824, 3.405, 10.02], [1.641, 7.665, 8.747], [4.295, 4.387, 7.884], [5.721, 6.601, 4.63], [1.507, 7.661, 3.348], [6.148, 8.874, 9.586], [9.126, 2.509, 5.832]]}}, "structure_relaxed_by_dft": {"cubic_cell_side_angstrom": 10.58, "positions_angstrom": {"Al": [[9.262, 9.02, 2.587], [6.275, 6.668, 7.369], [8.572, 2.671, 2.6], [7.727, 6.068, 9.961], [7.383, 0.338, 4.362], [1.304, 1.172, 6.428], [7.525, 0.667, 7.568], [6.945, 7.779, 1.71], [3.225, 8.079, 5.972], [2.196, 6.34, 0.98], [0.058, 5.269, 9.61], [8.134, 4.039, 8.188], [8.72, 5.741, 5.625], [9.96, 2.173, 8.746]], "Hf": [[2.41, 3.354, 10.245], [3.907, 3.448, 4.551], [0.436, 0.749, 0.683], [5.378, 5.101, 2.018], [9.001, 5.444, 2.174], [4.074, 1.595, 1.549], [3.704, 9.056, 0.823], [4.239, 0.829, 8.439], [7.189, 0.59, 1.072], [0.932, 2.934, 3.259], [9.676, 9.041, 5.913], [9.272, 9.235, 9.52], [1.727, 10.347, 3.921]], "O": [[8.157, 2.183, 8.269], [7.494, 4.103, 2.41], [6.111, 8.22, 8.088], [0.75, 10.184, 5.783], [5.207, 3.059, 8.46], [6.893, 6.08, 0.987], [7.306, 1.445, 3.033], [5.879, 10.114, 4.53], [9.575, 2.553, 4.277], [5.125, 5.107, 4.106], [4.599, 1.724, 5.352], [4.542, 9.696, 9.504], [2.158, 2.531, 1.621], [0.536, 0.828, 2.743], [2.365, 7.678, 10.312], [7.188, 4.198, 9.77], [7.761, 5.839, 8.111], [2.836, 4.171, 8.532], [5.099, 5.679, 8.193], [9.859, 0.55, 9.477], [7.549, 9.463, 1.98], [10.356, 2.038, 6.859], [0.821, 2.281, 9.85], [8.972, 1.552, 1.181], [6.968, 6.283, 5.662], [8.649, 9.826, 7.461], [4.779, 7.299, 5.713], [0.42, 8.749, 8.744], [7.776, 7.89, 9.937], [2.578, 8.705, 2.663], [6.024, 7.158, 3.159], [4.655, 4.224, 0.216], [9.362, 5.834, 0.062], [8.648, 7.406, 2.346], [4.708, 3.158, 2.647], [2.504, 1.048, 7.618], [3.559, 0.595, 3.334], [8.544, 3.987, 6.342], [4.078, 4.237, 6.294], [2.344, 10.532, 0.713], [5.112, 10.492, 1.442], [9.524, 7.176, 6.2], [2.721, 8.041, 7.616], [0.247, 8.728, 3.601], [5.616, 8.213, 0.452], [9.996, 9.513, 0.921], [0.898, 6.28, 8.525], [3.791, 6.274, 1.648], [9.374, 5.4, 4.094], [3.381, 9.79, 5.369], [3.691, 1.799, 10.134], [10.087, 3.68, 2.072], [1.398, 5.002, 0.201], [1.028, 6.554, 2.291], [2.056, 7.392, 4.852], [9.822, 3.967, 8.773], [5.844, 0.473, 7.448], [8.678, 9.708, 4.294], [2.207, 4.214, 3.918], [7.953, 1.308, 5.827], [6.037, 2.102, 0.349], [1.784, 1.756, 4.844], [7.173, 10.231, 9.752]], "Si": [[4.479, 0.258, 4.719], [5.801, 3.396, 9.99], [1.649, 7.671, 8.741], [4.263, 4.375, 7.844], [5.694, 6.553, 4.62], [1.501, 7.63, 3.374], [6.139, 8.865, 9.561], [9.1, 2.506, 5.821]]}}, "run_times": ["melt and quench on the learned potential PET-MAD-S 1.6 (with VASP's single points, to correct its pressure), 6 runs (98 atoms): 4,872 to 12,192 s each on 4 vCPUs (AMD EPYC).", "r²SCAN+rVV10 relaxation in VASP, 6 runs (98 atoms): 278 to 568 s each on 16 vCPUs (AMD EPYC, Intel Xeon).", "r²SCAN response to a field in VASP, 4 runs (98 atoms): 1,222 to 1,753 s each on 16 vCPUs (AMD EPYC).", "r²SCAN+rVV10 force constants in VASP, 4 runs (98 atoms): 407 to 749 s each on 16 vCPUs (AMD EPYC, Intel Xeon).", "r²SCAN+rVV10 elastic constants in VASP, 6 runs (98 atoms): 652 to 1,143 s each on 16 vCPUs (AMD EPYC, Intel Xeon).", "HSE06 levels in VASP, 4 runs (98 atoms): 112 to 198 s each on 16 vCPUs (AMD EPYC, Intel Xeon).", "r²SCAN optical spectrum in VASP, 4 runs (98 atoms): 483 to 687 s each on 16 vCPUs (AMD EPYC)."]}